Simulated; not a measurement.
{"formula": "Y3Au4In2", "space_group": "Amm2", "property": "orbital make-up of the electronic states", "method": {"name": "r²SCAN, with Löwdin's projections of the states", "program": "our DFT code", "known_error": "In our tests on 61 crystals, our DFT code and VASP agreed within 0.05 eV on a centre and 1 point on a share nine times in ten, but another choice of orbitals often changes a share by 10 to 60% of itself, and typically moves a centre by 0.1 eV, or by 0.3 for an early metal's d and 0.7 for a metal's p."}, "notes": ["Our DFT code projects the states on free atoms' orbitals, made orthogonal by Löwdin's method, and our own script averages over energy, so counts and shares are approximate.", "A shell's centre is the mean energy of the middle 80% of its filled states, over all its element's atoms, and its marks are the means around their 10% and 90% points. Its count includes its share of the bonds, so a formally empty shell has one too.", "Energies are from the Fermi level, and states are counted down to −12 eV, or −17 for Y 4d, In 5s and In 5p. A shell may have gaps between its marks, so its centre is a mean and needn't be a level. Weight in a distant band can pull a mark far out, and the centre too.", "Densities of states are of both spins, and are converged to about 5%, except beside narrow peaks and in dips. Those at the Fermi level are averaged over about 0.1 eV, so beside a steep edge they take in its tail.", "The rest of the states lies in shells that aren't named, such as most elements' outer s, or in no orbital, as between the atoms. Most metals' empty p shells aren't projected on, so their neighbours' counts and shares take in part of that weight.", "The d shell of Y is wide enough to take in part of the neighbours' states, so its weight in the filled states and at the Fermi level can be too high.", "These states are calculated without spin–orbit coupling, which would split Au 5d and In 5p."], "structure": {"cell": {"a": 3.809, "b": 13.352, "c": 7.901}, "sites": [["Y", "2a", 0, 0, 0], ["Y", "4d", 0, 0.187, 0.3697], ["Au", "2a", 0, 0, 0.5849], ["Au", "2b", 0.5, 0, 0.2972], ["Au", "4e", 0.5, 0.1738, 0.0695], ["In", "4e", 0.5, 0.1312, 0.7159]], "relaxed_in": "r²SCAN", "starting_structure": "a calculated one, made by putting other elements into a structure from the Materials Project or the Crystallography Open Database and relaxing it with the learned potential PET-OMat"}, "values": {"filled_shells": {"Y 4d": {"electrons_per_atom": 2.1, "centre_eV": -2.54, "lower_mark_eV": -6.1, "upper_mark_eV": -0.2}, "Au 5d": {"electrons_per_atom": 9.6, "centre_eV": -5.01, "lower_mark_eV": -5.9, "upper_mark_eV": -3.8}, "In 5s": {"electrons_per_atom": 1.2, "centre_eV": -5.93, "lower_mark_eV": -8.3, "upper_mark_eV": -1.9}, "In 5p": {"electrons_per_atom": 2.4, "centre_eV": -2.79, "lower_mark_eV": -6.3, "upper_mark_eV": -0.4}}, "states_at_the_fermi_level_per_eV_per_atom": 0.59, "mean_states_per_eV_per_atom_in_ranges_from_the_fermi_level": {"−1.5 to 0 eV": 0.49, "−0.3 to 0 eV": 0.66, "0 to 0.3 eV": 0.51, "0 to 1.5 eV": 0.43}, "shares_at_the_fermi_level_percent": {"Y 4d": 49, "In 5p": 23, "Au 5d": 5, "In 5s": 2, "the rest": 21}, "states_at_the_fermi_level_per_eV_per_atom_of_its_element": {"Y 4d": 0.87, "Au 5d": 0.07, "In 5s": 0.042, "In 5p": 0.62}}, "ground_state": {"method": "r²SCAN", "program": "our DFT code", "energy_above_hull_meV_per_atom": 17, "magnetic_order": "none"}, "notes_on_the_results": {"notes": ["Within 1.5 eV of the Fermi level the density of states, per eV and atom and averaged over about 0.1 eV, is highest (0.83) at the upper end of that range. Within 1.5 eV of the Fermi level it is lowest (0.24) at +0.70 eV."]}, "run_times": {"this_property": ["Our DFT code, r²SCAN single point with density of states (9 atoms, 324 k-points, 1,700-point k-mesh for the density of states): 40 s on 16 vCPUs (AMD EPYC)."]}}